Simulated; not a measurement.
{"formula": "HgCd7Te8", "space_group": "F-43m", "property": "infrared spectrum", "method": {"name": "r²SCAN+rVV10, from the harmonic vibrations at Γ and the Born charges, with the response to a field in r²SCAN", "program": "dft", "known_error": "In our tests of r²SCAN on 200 measured infrared and Raman lines of 41 crystals, half of the frequencies were within 1.6% and nine in ten within 7%, soft ones worst, but no intensity was compared with a measurement."}, "notes": ["By symmetry, the optical modes are 3A1 + 3E, seen in Raman spectra alone; 8T2, seen in both Raman and infrared spectra; and 4T1, seen in neither.", "Only a few kinds of bond are examined in naming a mode's motion, so it may also stretch others.", "The lines are at their harmonic, transverse frequencies. Stability away from Γ wasn't calculated. Intensities are areas, averaged over directions and for a mole of the formula as it's written. A relative one has the largest as 100, and is null where symmetry forbids the line. Only the main shares of the kinetic energy are given.", "The values leave out spin–orbit coupling.", "The remaining notes are on the crystal's structure and ground state.", "Without spin–orbit coupling, a narrow gap in r²SCAN+rVV10 of a compound of Sb, Te, Hg or Tl can be too wide as well as too narrow.", "With spin–orbit coupling a gap in r²SCAN+rVV10 is usually too narrow, so it needn't be nearer the real one than the gap without."], "caution": "The crystal's structure or ground state is in some doubt; see the notes after the results.", "values": {"infrared_active_lines": 8, "strongest_line_cm-1": 142, "its_intensity_km_per_mol": 1162, "total_intensity_km_per_mol": 1996, "highest_polar_longitudinal_frequency_cm-1": 164, "lines": [{"frequency_cm-1": 21, "symmetry": "T2", "relative_intensity": 0, "raman_active": true, "kinetic_energy": "Hg 47%, Te 33%, Cd 20%"}, {"frequency_cm-1": 26, "symmetry": "E", "relative_intensity": null, "raman_active": true, "kinetic_energy": "Cd 53%, Te 47%"}, {"frequency_cm-1": 27, "symmetry": "T1", "relative_intensity": null, "raman_active": false, "kinetic_energy": "Cd 53%, Te 47%"}, {"frequency_cm-1": 30, "symmetry": "T2", "relative_intensity": 0, "raman_active": true, "kinetic_energy": "Cd 57%, Te 41%"}, {"frequency_cm-1": 32, "symmetry": "T1", "relative_intensity": null, "raman_active": false, "kinetic_energy": "Cd 61%, Te 39%"}, {"frequency_cm-1": 100, "symmetry": "T2", "relative_intensity": 4, "raman_active": true, "kinetic_energy": "Cd 44%, Te 31%, Hg 24%"}, {"frequency_cm-1": 107, "symmetry": "A1", "relative_intensity": null, "raman_active": true, "kinetic_energy": "Cd 61%, Te 39%"}, {"frequency_cm-1": 120, "symmetry": "T2", "relative_intensity": 18, "raman_active": true, "kinetic_energy": "Cd 47%, Te 38%"}, {"frequency_cm-1": 130, "symmetry": "A1", "relative_intensity": null, "raman_active": true, "kinetic_energy": "Te 100%"}, {"frequency_cm-1": 130, "symmetry": "E", "relative_intensity": null, "raman_active": true, "kinetic_energy": "Te 100%"}, {"frequency_cm-1": 133, "symmetry": "T2", "relative_intensity": 46, "raman_active": true, "kinetic_energy": "Cd 66%, Te 32%", "motion": "stretches Cd–Te"}, {"frequency_cm-1": 142, "symmetry": "T2", "relative_intensity": 100, "raman_active": true, "kinetic_energy": "Te 50%, Cd 49%", "motion": "stretches Cd–Te"}, {"frequency_cm-1": 145, "symmetry": "E", "relative_intensity": null, "raman_active": true, "kinetic_energy": "Te 53%, Cd 47%", "motion": "stretches Cd–Te"}, {"frequency_cm-1": 145, "symmetry": "T1", "relative_intensity": null, "raman_active": false, "kinetic_energy": "Te 53%, Cd 47%", "motion": "stretches Cd–Te"}, {"frequency_cm-1": 146, "symmetry": "T2", "relative_intensity": 0, "raman_active": true, "kinetic_energy": "Te 63%, Cd 36%", "motion": "stretches Cd–Te"}, {"frequency_cm-1": 146, "symmetry": "A1", "relative_intensity": null, "raman_active": true, "kinetic_energy": "Te 61%, Cd 39%", "motion": "stretches Cd–Te"}, {"frequency_cm-1": 148, "symmetry": "T2", "relative_intensity": 3, "raman_active": true, "kinetic_energy": "Te 60%, Cd 40%", "motion": "stretches Cd–Te"}, {"frequency_cm-1": 149, "symmetry": "T1", "relative_intensity": null, "raman_active": false, "kinetic_energy": "Te 61%, Cd 39%", "motion": "stretches Cd–Te"}]}, "structure": {"cell": {"a": 13.037}, "sites": [["Hg", "4a", 0, 0, 0], ["Cd", "4b", 0.5, 0.5, 0.5], ["Cd", "24g", 0.0003, 0.25, 0.25], ["Te", "16e", 0.375, 0.375, 0.375], ["Te", "16e", 0.8747, 0.8747, 0.8747]], "relaxed_in": "r²SCAN+rVV10", "starting_structure": "an ordered model of a disordered alloy, made by putting other elements into a structure from the Materials Project or the Crystallography Open Database and relaxing it with the learned potential PET-OMat"}, "ground_state": {"method": "r²SCAN+rVV10", "program": "dft", "energy_above_hull_meV_per_atom": 2, "magnetic_order": "none"}, "notes_on_the_results": {"notes": ["The Born charges, as means over directions and each element's atoms, are 2.76 for Hg, 2.24 for Cd and −2.30 for Te. A flat surface's strongest phonon polariton, at which the permittivity is −1, lies at 161 cm⁻¹.", "The remaining notes are on the crystal's structure and ground state.", "The ground state's band edges weren't searched for again with spin–orbit coupling, so its gap with that may be too wide."]}, "run_times": {"this_property": ["r²SCAN+rVV10 finite-difference Γ-point phonons with their ground state (16 atoms, 4×4×4 k-mesh): 2.3 min on 16 vCPUs (AMD EPYC).", "r²SCAN DFPT permittivity and Born charges with their ground state (16 atoms, 4×4×4 k-mesh, further k-points of its own for the field's response): 86 s on 16 vCPUs (AMD EPYC).", "Together these used 59 vCPU-minutes."]}}